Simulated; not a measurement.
{"formula": "YMnCoB2", "space_group": "I-4m2", "property": "orbital make-up of the electronic states", "method": {"name": "r²SCAN, with Löwdin's projections of the states", "program": "our DFT code", "known_error": "In our tests on 61 crystals, our DFT code and VASP agreed within 0.05 eV on a centre and 1 point on a share nine times in ten, but another choice of orbitals often changes a share by 10 to 60% of itself, and typically moves a centre by 0.1 eV, or by 0.3 for an early metal's d and 0.7 for a metal's p."}, "notes": ["Our DFT code projects the states on free atoms' orbitals, made orthogonal by Löwdin's method, and our own script averages over energy, so counts and shares are approximate.", "A shell's centre is the mean energy of the middle 80% of its filled states, over all its element's atoms, and its marks are the means around their 10% and 90% points. Its count includes its share of the bonds, so a formally empty shell has one too.", "Energies are from the Fermi level, and states are counted down to −12 eV, or −17 for Y 4d and B 2p. A shell may have gaps between its marks, so its centre is a mean and needn't be a level. Weight in a distant band can pull a mark far out, and the centre too.", "Densities of states are of both spins, and are converged to about 5%, except beside narrow peaks and in dips. Those at the Fermi level are averaged over about 0.1 eV, so beside a steep edge they take in its tail.", "The rest of the states lies in shells that aren't named, such as most elements' outer s, or in no orbital, as between the atoms. Most metals' empty p shells aren't projected on, so their neighbours' counts and shares take in part of that weight.", "The d shell of Y is wide enough to take in part of the neighbours' states, so its weight in the filled states and at the Fermi level can be too high.", "The remaining notes are on the crystal's structure and ground state.", "r²SCAN puts the magnetic metals Cr, Fe and Co too low in energy beside many of their compounds, so one that has been made can seem unstable, most of all where that element is among its competing phases.", "r²SCAN can give a metal moments that are too large, or that the real one lacks, and can choose the wrong order."], "structure": {"cell": {"a": 3.535, "c": 9.718}, "sites": [["Y", "2a", 0, 0, 0], ["Mn", "2c", 0, 0.5, 0.25], ["Co", "2d", 0, 0.5, 0.75], ["B", "4e", 0, 0, 0.3578]], "relaxed_in": "r²SCAN", "starting_structure": "a calculated one from the Alexandria database"}, "values": {"filled_shells": {"Y 4d": {"electrons_per_atom": 2.0, "centre_eV": -3.03, "lower_mark_eV": -7.6, "upper_mark_eV": -0.5}, "Mn 3d": {"electrons_per_atom": 5.7, "centre_eV": -2.53, "lower_mark_eV": -5.0, "upper_mark_eV": -0.8}, "Co 3d": {"electrons_per_atom": 7.8, "centre_eV": -2.19, "lower_mark_eV": -4.2, "upper_mark_eV": -0.7}, "B 2p": {"electrons_per_atom": 2.6, "centre_eV": -3.02, "lower_mark_eV": -5.2, "upper_mark_eV": -1.1}}, "states_at_the_fermi_level_per_eV_per_atom": 0.35, "mean_states_per_eV_per_atom_in_ranges_from_the_fermi_level": {"−1.5 to 0 eV": 0.75, "−0.3 to 0 eV": 0.42, "0 to 0.3 eV": 0.32, "0 to 1.5 eV": 0.53}, "shares_at_the_fermi_level_percent": {"Co 3d": 36, "Mn 3d": 22, "B 2p": 18, "Y 4d": 18, "the rest": 7}, "states_at_the_fermi_level_per_eV_per_atom_of_its_element": {"Y 4d": 0.31, "Mn 3d": 0.39, "Co 3d": 0.62, "B 2p": 0.15}}, "ground_state": {"method": "r²SCAN", "program": "our DFT code", "energy_above_hull_meV_per_atom": 61, "magnetic_order": "ferromagnetic"}, "notes_on_the_results": {"notes": ["Within 1.5 eV of the Fermi level the density of states, per eV and atom and averaged over about 0.1 eV, is highest (1.14) at −1.45 eV. Within 1.5 eV of the Fermi level it is lowest (0.25) at +0.40 eV."]}, "run_times": {"this_property": ["Our DFT code, r²SCAN single point with density of states (5 atoms, 11×11×11 k-mesh, 20×20×20 k-mesh for the density of states, spin-polarised): 45 s on 16 vCPUs (AMD EPYC)."]}}